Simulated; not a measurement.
{"formula": "SrPb5S6", "space_group": "C2/m", "property": "effective masses", "method": {"name": "r²SCAN+rVV10 without spin–orbit coupling or phonons, as the bare bands' conductivity masses, averaged over each edge's carriers at 300 K", "program": "The DFT code and BoltzTraP2 26.3.1", "known_error": "Without spin–orbit coupling, masses in compounds of Tl, Pb, Bi, Po or At can be far off, and in our tests on two lead chalcogenides were about four times the measured ones or more."}, "notes": ["A carrier's mass is the harmonic mean over directions.", "The distance to the next band is the least at one k-point, among the states within 0.1 eV of the edge.", "Spin–orbit coupling on its heavy atoms can change the masses markedly.", "Coordinates of k are in the reciprocal axes of the conventional cell.", "The remaining notes are on the crystal's structure and ground state.", "Without spin–orbit coupling, the gap in r²SCAN+rVV10 of a compound of Pb, Bi or Po can be far wider than the real one, as it is in PbTe and Bi₂Te₃.", "With spin–orbit coupling a gap in r²SCAN+rVV10 is usually too narrow, so it needn't be nearer the real one than the gap without."], "structure": {"cell": {"a": 7.296, "b": 12.637, "c": 7.298, "beta": 109.47}, "sites": [["Sr", "2a", 0, 0, 0], ["Pb", "2d", 0, 0.5, 0.5], ["Pb", "4g", 0, 0.3334, 0], ["Pb", "4h", 0, 0.1668, 0.5], ["S", "4i", 0.2495, 0, 0.7503], ["S", "8j", 0.2493, 0.1665, 0.2491]], "relaxed_in": "r²SCAN+rVV10", "starting_structure": "a calculated one from the Alexandria database"}, "values": {"electron_mass_mₑ": 0.26, "electron_masses_by_direction_mₑ": {"at 15° from [10−1]": 0.21, "along b": 0.25, "at 15° from [101]": 0.35}, "electron_density_of_states_mass_mₑ": 0.3, "effective_density_of_conduction_states_at_300_K_per_cm3": 4e+18, "conduction_bottom_at": "zone-boundary point k = (0, 1, 0)", "distance_to_the_next_conduction_band_eV": 0.79, "hole_mass_mₑ": 0.36, "hole_masses_by_direction_mₑ": {"at 3° from c": 0.26, "at 3° from the normal to the bc plane": 0.41, "along b": 0.48}, "hole_density_of_states_mass_mₑ": 0.46, "effective_density_of_valence_states_at_300_K_per_cm3": 7.8e+18, "valence_top_at": "zone-boundary point k = (0, 1, 0)", "distance_to_the_next_valence_band_eV": 0.31}, "ground_state": {"method": "r²SCAN+rVV10", "program": "dft", "energy_above_hull_meV_per_atom": 6, "magnetic_order": "none"}, "run_times": {"this_property": ["r²SCAN+rVV10 single point with band energies, 6 runs (12 atoms, 32 k-points): from 9 s (bands at 60 k-points) to 27 s (bands at 320 k-points) on 16 vCPUs, summing to 82 s.", "BoltzTraP2, band interpolation and Boltzmann transport (12 atoms, 3 bands, 665 irreducible k-points): 27 s on 4 vCPUs (Intel Xeon).", "Together these used 24 vCPU-minutes."]}}